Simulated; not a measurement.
{"formula": "Ca2B6O11", "space_group": "P2_1/c", "property": "surface energy and band edges", "of": {"face": "(1 0 -1)", "termination": "O, with BO at 0.19 Å and O at 0.76 Å beneath it as cut"}, "method": {"name": "r²SCAN on a slab", "program": "dft"}, "notes": ["The cut isn't flat, but goes round some atoms.", "The cut breaks 9.6 Ca–O (2.34 to 2.72 Å) and 3.8 B–O (1.44 to 1.46 Å) bonds per nm², for the two new faces together.", "The slab is bare and stoichiometric. A learned potential (PET-OMat) chose its cut and starting positions, from which r²SCAN relaxed it, with its middle held.", "The remaining notes are on the crystal's structure and ground state.", "The gap in r²SCAN is typically 20 to 30% too narrow, by our tests."], "caution": "Some of these results are doubtful; see the notes after them.", "structure": {"cell": {"a": 8.568, "b": 10.724, "c": 8.631, "beta": 111.31}, "sites": [["Ca", "4e", 0.0251, 0.0085, 0.2814], ["Ca", "4e", 0.4157, 0.1615, 0.6406], ["B", "4e", 0.0092, 0.2495, 0.9881], ["B", "4e", 0.196, 0.237, 0.3073], ["B", "4e", 0.24, 0.6157, 0.6212], ["B", "4e", 0.2852, 0.6554, 0.1006], ["B", "4e", 0.287, 0.0635, 0.9599], ["B", "4e", 0.4163, 0.08, 0.267], ["O", "4e", 0.0709, 0.1988, 0.1543], ["O", "4e", 0.0803, 0.6527, 0.6261], ["O", "4e", 0.1142, 0.6351, 0.0287], ["O", "4e", 0.1437, 0.195, 0.4448], ["O", "4e", 0.2199, 0.5506, 0.463], ["O", "4e", 0.2239, 0.1241, 0.8075], ["O", "4e", 0.326, 0.5352, 0.7647], ["O", "4e", 0.3458, 0.7264, 0.6376], ["O", "4e", 0.362, 0.1803, 0.3462], ["O", "4e", 0.3983, 0.5582, 0.1378], ["O", "4e", 0.3997, 0.1189, 0.0959]], "relaxed_in": "r²SCAN", "starting_structure": "a calculated one from the Materials Project", "slab": {"atoms": 228, "thickness_A": 21.3, "surface_cell": {"a": 9.7, "b": 10.72, "gamma": 90.0}}}, "values": {"surface_energy_J_per_m2": null, "ionisation_energy_eV": null, "electron_affinity_eV": null}, "ground_state": {"method": "r²SCAN", "program": "dft", "energy_above_hull_meV_per_atom": 0, "magnetic_order": "none"}, "notes_on_the_results": {"notes": ["More than 3.5 Å below the face, neighbouring atoms move 0.8 Å against each other as the slab relaxes, so it may no longer be a piece of this crystal. So its figures are unreliable, and none is given as a value."], "on_the_method": {"known_error": "None applies, since it gives no value."}}, "run_times": {"this_property": ["The learned potential PET-OMat, first guess at the structure, which DFT may not use (76 atoms): 16 s on 4 vCPUs (Intel Xeon).", "The learned potential PET-OMat, screening and relaxations of candidate slabs, 5 runs: from 12 s (at most 128 atoms) to 21 min (at most 200 atoms, 6 faces) on 16 vCPUs, summing to 36 min.", "r²SCAN relaxation in a fixed cell, 6 runs (4 k-points, cell with vacuum): from 51 s (76 atoms, 7 steps) to 4.5 min (228 atoms, 9 steps) on 16 vCPUs, summing to 12 min.", "r²SCAN single point, 9 runs: from 12 s (76 atoms, 9 k-points, cell with vacuum) to 3.0 min (228 atoms, 6 k-points, cell with vacuum) on 16 vCPUs, summing to 11 min.", "r²SCAN single point, 2 runs (76 atoms): 53 s (3×3×3 k-mesh) and 54 s (24 k-points) on 4 vCPUs (Intel Xeon 6975P-C).", "r²SCAN single point with band energies, 5 runs: from 17 s (76 atoms, 12 k-points, bands at 1 k-point) to 9.0 min (228 atoms, 6 k-points, bands at 14 k-points, cell with vacuum) on 16 vCPUs, summing to 19 min.", "HSE06 single point (76 atoms, 8 k-points): 42 s on 32 vCPUs (Intel Xeon).", "HSE06 single point, 2 runs (4 k-points, cell with vacuum): 97 s (76 atoms) and 6.2 min (152 atoms) on 16 vCPUs (Intel Xeon).", "Together these used 23 vCPU-hours.", "These runs were for 3 cuts of its faces together."]}}